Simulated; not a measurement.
{"formula": "LiTa3O8", "space_group": "C2/c", "property": "point defect", "of": {"defect": "Li on Ta's site", "site": ["Ta", "8f", 0.2406, 0.0868, 0.7463]}, "method": {"name": "r²SCAN supercell at one k-point, searched from several starting structures in PBEsol, corrected for its size, and set against HSE06's band edges", "program": "VASP 6.6.1, with our DFT code for the band edges and the permittivity, and pydefect 0.10.1 for the correction"}, "notes": ["The remaining notes are on the crystal's structure and ground state.", "In a wide-gap oxide of Ti, V, Nb, Ta, Mo or W, the gap in r²SCAN is typically 0 to 15% below the measured edge of absorption, by our tests."], "caution": "Some of these results are doubtful; see the notes after them.", "values": {"host_band_gap_eV": 4.94, "stable_charges": null, "transition_levels": [{"charges": "+3/+2", "above_valence_band_eV": null, "below_conduction_band_eV": null}, {"charges": "+2/+1", "above_valence_band_eV": null, "below_conduction_band_eV": null}, {"charges": "+1/-1", "above_valence_band_eV": 1.62, "below_conduction_band_eV": 3.32}, {"charges": "-1/-2", "above_valence_band_eV": null, "below_conduction_band_eV": null}, {"charges": "-2/-4", "above_valence_band_eV": null, "below_conduction_band_eV": null}], "formation_energy_with_fermi_level_at_valence_band_top_eV": {"+3": 2.63, "+2": null, "+1": 4.25, "0": 5.97, "-1": 7.49, "-2": null, "-3": 11.42, "-4": 13.06}, "formation_energy_with_fermi_level_in_mid_gap_eV": 3.18, "growth_for_these_energies": {"favours_the_defect": "most", "chemical_potentials_from_elements_at_0_K_eV": {"Li": -3.31, "Ta": -8.12}, "in_equilibrium_with": ["O₂ gas at 1000 K and 1 bar", "solid LiTaO₃ from the Materials Project"]}, "opposite_growth": {"chemical_potentials_from_elements_at_0_K_eV": {"Li": -1.95, "Ta": -0.39}, "in_equilibrium_with": ["solid Ta₂O₅ (structure by analogy)", "solid LiTa₄O₈ (structure by analogy)"], "adds_to_formation_energy_eV": 6.37}, "unpaired_electrons": {"+3": 1, "+2": 0, "+1": 1, "-1": 1, "-2": 0, "-4": 0}, "capture_of_a_carrier": {"charge_before": 1, "captures": "electron", "zero_phonon_line_eV": 3.22, "relaxation_energy_eV": 1.49, "mean_phonon_energy_meV": 76, "huang_rhys_factor": 19.6, "classical_barrier_to_nonradiative_capture_eV": 0.51, "emission_peak_if_radiative_eV": 1.74, "emission_width_at_300_K_eV": 0.83}}, "structure": {"cell": {"a": 9.429, "b": 11.566, "c": 5.045, "beta": 90.94}, "sites": [["Li", "4e", 0, 0.1572, 0.25], ["Ta", "4e", 0, 0.6692, 0.25], ["Ta", "8f", 0.2406, 0.0868, 0.7463], ["O", "8f", 0.1166, 0.3219, 0.0754], ["O", "8f", 0.1167, 0.1969, 0.6048], ["O", "8f", 0.1325, 0.4365, 0.5817], ["O", "8f", 0.1461, 0.0491, 0.064]], "relaxed_in": "r²SCAN", "starting_structure": "a measured one from the Crystallography Open Database"}, "ground_state": {"method": "r²SCAN", "program": "our DFT code", "energy_above_hull_meV_per_atom": 0, "magnetic_order": "none"}, "notes_on_the_results": {"notes": ["Charges from +4 to −4 were calculated, in a supercell of 96 atoms whose images lie 10.1 Å apart. There, at one mean-value k-point, away from Γ, VASP relaxed 38 defect structures with PBEsol, and then, with r²SCAN, the best at each charge that the defect held. A relaxation stops, often at its first step in the second functional, once it is predicted to gain under 4 meV more in the first or 8 meV in the second, and that gain is counted. One that runs out of steps may have up to 50 meV left. The size correction (after Kumagai and Oba) uses a static permittivity of 24 to 30 by axis. Of two sites it is on the one that is lowest at a charge of −4, by 0.22 eV in PBEsol. Its other charges were started only there, and on another site its levels may differ.", "Aligned by the mean electrostatic potential, HSE06's valence-band top lies 0.70 eV below r²SCAN's, and its conduction-band bottom 0.33 eV above r²SCAN's, whose gap is 3.91 eV with the supercell's settings. These values leave out spin–orbit coupling, which narrows the ground state's gap by 0.03 eV. Unless it is said below, a deep level stays put while those edges move, so its depth changes by that edge's shift.", "The level (+1/−1) takes more than one electron at once, but there the charge 0 lies 0.10 eV higher, so near that a negative U isn't shown.", "At a charge of −4, it has 5 O at 1.91 to 2.28 Å, where Ta had 5 O at 1.86 to 2.08 Å. At a charge of −1, with one unpaired electron and 89% of the atoms' spin on two O, it has 5 O at 1.90 to 2.27 Å, where Ta had 5 O at 1.86 to 2.08 Å (of which 1 O is now 2.69 Å away), and lies 0.6 Å off the site, and one O atom has moved 2.1 Å off its site, and two O have formed a bond of 1.33 Å. At a charge of +1, with one unpaired electron and 91% of the atoms' spin on three O, it has 6 O at 1.87 to 2.09 Å, where Ta had 5 O at 1.86 to 2.08 Å, and lies 0.7 Å off the site, and one O atom has moved 2.0 Å off its site, and two O have formed a bond of 1.36 Å. At a charge of +3, with one unpaired electron and 53% of the atoms' spin on two O, it has 6 O at 1.84 to 2.16 Å, where Ta had 5 O at 1.86 to 2.08 Å, and lies 0.7 Å off the site, and one O atom has moved 2.0 Å off its site, and two O have formed a bond of 1.35 Å.", "At a charge of +1 the defect can capture an electron from the conduction-band bottom, which frees 3.22 eV. The atoms then move, by 3.9 amu^½ Å in mass-weighted distance, and give 1.49 eV to phonons, so the emission peaks at 1.74 eV. Of that relaxation, 0.33 eV is the correction for the cell's size, mostly for the ions' polarisation beyond it. The motion and its forces are only those within the cell. By the forces that set off that motion, the phonons' mean energy is 76 meV, and so the Huang–Rhys factor is 20. That makes the band 0.79 eV wide at half its height in the cold, and 0.83 eV at 300 K. The two states' parabolas cross 0.51 eV up, which is the classical barrier to capture without light. Any error in HSE06's gap passes into these energies. This capture is at the level (+1/0), 1.72 eV above the valence-band top and 3.22 eV below the conduction-band bottom. That isn't among the levels above, since the state at a charge of 0 misses being stable by 0.10 eV where it comes nearest. In that state, it has 6 O at 1.87 to 2.23 Å, where Ta had 5 O at 1.86 to 2.08 Å, and lies 0.7 Å off the site, and one O atom has moved 1.6 Å off its site, and two O have formed a bond of 1.45 Å. Stiff modes rule the phonons' mean energy, so the Huang–Rhys factor is a lower bound. In our tests in GaN, this method's emission peaks were 0.15 to 0.9 eV too low.", "The closed shell at a charge of +2 came out unstable beside a stable open one, from whose structure it wasn't started. So a lower form or spin of it may have been missed, and its energy and levels aren't settled. The closed shell at a charge of −2 came out unstable beside a stable open one, from whose structure it wasn't started. So a lower form or spin of it may have been missed, and its energy and levels aren't settled.", "These numbers aren't settled, and are only for information. The charges that came out stable are +3, +1, −1 and −4. With the Fermi level at the valence-band top, the formation energy came out at 3.69 eV at a charge of +2 and 9.95 eV at −2. Counted from the valence-band top, the runs put the level (+3/+1) at 0.81 eV and the level (−1/−4) at 1.86 eV.", "With the Fermi level at the valence-band top, the formation energy is 4.24 eV at a charge of +4. By these runs that charge is never stable, and in a larger cell the defect may not keep it.", "O₂ is taken as no richer than at 1000 K and 1 bar, and all else is at 0 K. With the Fermi level less than 1.67 eV below the conduction-band bottom its energy is below zero, so it would form until it had pushed the Fermi level back.", "Its structure at a charge of +2 and −2 isn't described here, and may differ by bonds that are broken or made. Only the nearest neighbours are listed, so longer bonds may be left out. In such a compound of Ta, HSE06's gap may be too wide as well as too narrow, and the levels' depths err with it. The edges' error also passes into the formation energies of charged states, and of those with a shallow or localised carrier.", "The remaining notes are on the crystal's structure and ground state.", "The crystal's relaxation moved far from the starting structure."], "on_the_method": {"known_error": "This sort of defect wasn't checked systematically, but donors' levels deeper than 0.1 eV were 0.4 eV from measured ones on average, and anion vacancies' 0.6 eV; formation energies were 0.5 eV off for Schottky and Frenkel pairs, nearly all in halides, and a like calculation of neutral oxygen vacancies was 0.8 eV off."}}, "run_times": {"this_property": ["Our DFT code, r²SCAN single point (24 atoms, 36 k-points): 11 s on 4 vCPUs (AMD EPYC).", "Our DFT code, HSE06 single point with band energies (24 atoms, 24 k-points, bands at 3 k-points): 90 s on 16 vCPUs (AMD EPYC).", "Our DFT code, r²SCAN single point with band energies (24 atoms, 90 k-points, bands at 4 k-points): 9 s on 16 vCPUs (AMD EPYC).", "Our DFT code, r²SCAN DFPT Γ-point phonons, permittivity and Born charges with their ground state (24 atoms, 36 k-points, further k-points of its own for the field's response): 46 s on 16 vCPUs (AMD EPYC).", "pydefect, finite-size charge corrections, 41 runs: 2 to 4 s each on 4 vCPUs, summing to 94 s.", "Its runs, timed or not, include those on the perfect crystal, and any on an element, but not those behind its hull of competing phases."]}}